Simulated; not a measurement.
{"formula": "NaLi2AsBr6", "space_group": "R3", "property": "refractive index and optical absorption", "method": {"name": "r²SCAN+rVV10 by independent particles, moved to HSE06's gap, without excitons, local fields, phonons or spin–orbit coupling", "program": "dft", "known_error": "In our tests on 54 crystals with direct gaps over 1.2 eV, it missed the refractive index measured below the gap by 3% on average, while Abbe numbers were about a quarter too high, and absorption near the edge was often only half the measured."}, "notes": ["The onsets share the error of HSE06's gap. In our tests on 150 semiconductors to which it gave 1 to 4 eV, HSE06 missed the measured gap by 0.3 eV on average, and was up to about 1 eV too narrow in ionic ones.", "Coordinates of k are in the reciprocal axes of the conventional cell.", "The remaining notes are on the crystal's structure and ground state.", "The gap of a halide in r²SCAN+rVV10 is typically 25 to 35% too narrow, by our tests."], "caution": "Some of these results are doubtful; see the notes after them.", "structure": {"cell": {"a": 6.84, "c": 18.891}, "sites": [["Na", "3a", 0, 0, 0], ["Li", "3a", 0, 0, 0.1847], ["Li", "3a", 0, 0, 0.7046], ["As", "3a", 0, 0, 0.5142], ["Br", "9b", 0.0043, 0.342, 0.7694], ["Br", "9b", 0.0461, 0.6982, 0.2643]], "relaxed_in": "r²SCAN+rVV10", "starting_structure": "a calculated one from the Alexandria database"}, "values": {"refractive_index_at_long_wavelengths": 2.14, "electronic_permittivity": 4.57, "refractive_index_at_589_nm": 2.26, "refractive_index_at_589_nm_by_polarisation": {"across c": 2.26, "along c": 2.25}, "birefringence_at_long_wavelengths": 0.011, "birefringence_at_589_nm": 0.016, "abbe_number": 12, "onset_of_direct_absorption_at_1_per_μm_eV": 3.91, "onset_above_band_gap_eV": 0.02, "onset_of_direct_absorption_at_10_per_μm_eV": 3.94, "direct_absorption_at_589_nm_per_μm": 0, "efficiency_of_an_ideal_solar_cell_0.5_μm_thick_by_direct_absorption_percent": 0.1}, "ground_state": {"method": "r²SCAN+rVV10", "program": "dft", "energy_above_hull_meV_per_atom": 43, "magnetic_order": "none"}, "notes_on_the_results": {"notes": ["Every transition is moved up by 0.58 eV, which makes the least direct gap 3.91 eV, as in HSE06. That is also its band gap, to within 0.02 eV.", "The transition across r²SCAN+rVV10's least direct gap, at a point near k = (0.32, −0.16, 0.21), is allowed: its Kane energy 2|p|²/m is 1.20 eV, as a mean over polarisations (1.5 across c and 0.55 along c).", "Up to 11 eV, the mean ε₂, smoothed by 0.1 eV, has peaks of 9.4 at 4.2 eV, 9.5 at 5.4 eV and 5.4 at 9.4 eV.", "Spin–orbit coupling, which is left out, narrows the least direct gap by 0.17 eV, and may move the onsets by as much."]}, "run_times": {"this_property": ["HSE06 single point with band energies (10 atoms, 25 k-points, bands at 7 k-points): 20 s on 16 vCPUs (Intel Xeon).", "r²SCAN+rVV10 single point with independent-particle optics (10 atoms, 4×4×4 k-mesh, 83 bands, k·p interpolation between the k-points): 22 s on 4 vCPUs (Intel Xeon).", "r²SCAN+rVV10 single point with independent-particle optics (10 atoms, 4×4×4 k-mesh, 1 k-point for the optics, 21 empty bands): 37 s on 4 vCPUs (Intel Xeon).", "Together these used 9.3 vCPU-minutes."]}}